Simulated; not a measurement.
{"formula": "Ba3Ta2Se8", "space_group": "P2", "property": "spin–orbit splittings at the band edges", "method": {"name": "r²SCAN with spin–orbit coupling", "program": "dft", "known_error": "In our tests on 11 semiconductors with no atom heavier than tellurium, r²SCAN's split-off energies were typically 5% under the measured ones (in Carrier and Wei, arXiv:cond-mat/0403409), while its gaps are usually too narrow, and its spin splittings have had only one test against measurement (Sakano et al., arXiv:1205.3005)."}, "notes": ["The bands, and so the gap, were made self-consistent with spin–orbit coupling, with no atom moved.", "Coordinates of k are in the reciprocal axes of the conventional cell."], "caution": "The crystal's structure or ground state is in some doubt; see the notes after the results.", "structure": {"cell": {"a": 12.582, "b": 7.115, "c": 13.006, "beta": 108.98}, "sites": [["Ba", "1a", 0, 0, 0], ["Ba", "2e", 0.0907, 0.9722, 0.3604], ["Ba", "2e", 0.2129, 0.4595, 0.6562], ["Ba", "2e", 0.3159, 0.4629, 0.0352], ["Ba", "2e", 0.452, 0.953, 0.3105], ["Ta", "1c", 0.5, 0.9999, 0], ["Ta", "1d", 0.5, 0.4325, 0.5], ["Ta", "2e", 0.2306, 0.9367, 0.8283], ["Ta", "2e", 0.2353, 0.4825, 0.3256], ["Se", "2e", 0.0751, 0.4616, 0.395], ["Se", "2e", 0.1054, 0.6992, 0.8488], ["Se", "2e", 0.123, 0.2213, 0.8474], ["Se", "2e", 0.1707, 0.9524, 0.6276], ["Se", "2e", 0.1721, 0.7091, 0.1846], ["Se", "2e", 0.2012, 0.2023, 0.2053], ["Se", "2e", 0.3238, 0.9497, 0.048], ["Se", "2e", 0.3462, 0.7087, 0.4832], ["Se", "2e", 0.347, 0.2067, 0.4936], ["Se", "2e", 0.4059, 0.7219, 0.8507], ["Se", "2e", 0.4099, 0.2169, 0.8495], ["Se", "2e", 0.4426, 0.4671, 0.297]], "relaxed_in": "r²SCAN+rVV10", "starting_structure": "a guess, made by putting other elements into another crystal's structure, and relaxing or resizing it with learned potentials"}, "values": {"r²SCAN_gap_without_the_coupling_eV": 0.64, "r²SCAN_gap_with_the_coupling_eV": 0.63, "valence_top_at": "zone-boundary point k = (0.5, 0, −0.5)", "conduction_bottom_at": "near k = (0.02, 0, −0.03)", "valence_spin_splitting_meV": 0, "valence_spin_splitting_coefficient_α_eV_Å": 0.08, "conduction_spin_splitting_meV": 6, "conduction_spin_splitting_coefficient_α_eV_Å": 0.22}, "ground_state": {"method": "r²SCAN+rVV10", "program": "dft", "energy_above_hull_meV_per_atom": 0, "magnetic_order": "none"}, "notes_on_the_results": {"notes": ["Without the coupling, neither edge is a threefold level that lies clear of the other bands, so no split-off energy is given.", "Spins at the valence edge: the band's two branches lie within 1 meV of each other. Near the zone-boundary point k = (0.5, 0, −0.5) they part by 2αk, with a linear coefficient α of 0.08 eV Å roughly along [1 0 0] and next to nothing across it. The spins keep mostly to one axis, roughly along [1 0 1]. Their component along it makes up 99% of their squared length, with each direction of k weighted by its splitting squared. Rashba's pattern makes up 36% of the spins' squared length, with the same weights.", "Spins at the conduction edge: the band's two branches lie 6.2 meV apart. The edge lies 0.016 Å⁻¹ from Γ, where time reversal makes them meet, and 1.4 meV lower than the band there. Near Γ they part by 2αk, with a linear coefficient α of 0.22 eV Å across [3 0 1] and next to nothing along it. The spins turn the opposite way to k as k goes round the point, in Dresselhaus's pattern. Their component along any one axis makes up at most 54% of their squared length, with each direction of k weighted by its splitting squared. Rashba's pattern makes up 6% of the spins' squared length, with the same weights.", "The remaining notes are on the crystal's structure and ground state.", "The crystal's relaxation began in space group P1 with 39 atoms in the primitive cell, and ended within 0.03 Å of the higher symmetry of space group P2.", "At its size, the gap in r²SCAN+rVV10 is typically 20 to 40% too narrow, by our tests, and can be under half the real one."]}, "run_times": {"this_property": ["r²SCAN single point, 2 runs (39 atoms): 30 s (12 k-points) and 88 s (36 k-points) on 16 vCPUs (Intel Xeon).", "r²SCAN single point with band energies, 2 runs (39 atoms, 30 k-points): 62 s (bands at 29 k-points) and 3.0 min (bands at 81 k-points) on 16 vCPUs.", "r²SCAN+SOC single point with band energies (39 atoms, 18 k-points, with a search for the band edges over many further k-points): 20 min on 16 vCPUs (Intel Xeon).", "Together these used 7.0 vCPU-hours."]}}